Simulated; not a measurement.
{"formula": "YScIn2", "space_group": "P4/mmm", "property": "plasma frequency and Fermi velocity", "method": {"name": "r²SCAN", "program": "The DFT code and BoltzTraP2 26.3.1", "known_error": "In our tests on 28 metals, its plasma frequencies missed the measured ones by 13% in the median and were mostly too high, most of all in the magnets Fe and FeSn, at 1.7 and 2.6 times the measured."}, "notes": ["BoltzTraP2 interpolated the bands from 664 irreducible k-points. The sums over the Fermi surface are at 300 K, without spin–orbit coupling. The plasma frequency is Drude's, unscreened. All electrons are taken to have one mean free path λ, which isn't calculated. Correlations that make electrons heavier are left out.", "These are the figures of the magnetic order that is given, and can change much with that order.", "The remaining notes are on the crystal's structure and ground state.", "r²SCAN can give a metal moments that are too large, or that the real one lacks, and can choose the wrong order."], "structure": {"cell": {"a": 4.695, "c": 4.425}, "sites": [["Y", "1a", 0, 0, 0], ["Sc", "1c", 0.5, 0.5, 0], ["In", "2e", 0, 0.5, 0.5]], "relaxed_in": "r²SCAN", "starting_structure": "a calculated one from the Alexandria database"}, "values": {"plasma_frequency_eV": 3.79, "rms_fermi_velocity_1e5_m_per_s": 4.75, "resistivity_times_mean_free_path_1e-16_ohm_m2": 18.7, "lowest_plasma_frequency_eV": 3.5, "highest_plasma_frequency_eV": 3.93, "resistivity_times_mean_free_path_along_best_axis_1e-16_ohm_m2": 17.8, "resistivity_times_mean_free_path_along_worst_axis_1e-16_ohm_m2": 20.7}, "ground_state": {"method": "r²SCAN", "program": "dft", "energy_above_hull_meV_per_atom": 20, "magnetic_order": "antiferromagnetic"}, "notes_on_the_results": {"notes": ["The plasma frequency is 3.93 eV in the ab plane and 3.50 along c, with a root mean square of 3.79. On their own k-mesh, these sums have 0.60 states per eV and atom at the Fermi level.", "The resistivity times λ is 17.8 × 10⁻¹⁶ Ω m² in the ab plane and 20.7 along c, with a harmonic mean of 18.7."]}, "run_times": {"this_property": ["r²SCAN single point with band energies, 7 runs (8 atoms, 1,152 k-points, spin-polarised): from 13 s (bands at 50 k-points) to 28 s (bands at 664 k-points) on 16 vCPUs (AMD EPYC), summing to 2.6 min.", "BoltzTraP2, band interpolation and Boltzmann transport, 4 runs (8 atoms): from 9 s (16 bands, 50 irreducible k-points) to 12 s (16 bands, 664 irreducible k-points) on 4 vCPUs (AMD EPYC), summing to 40 s.", "Together these used 45 vCPU-minutes."]}}